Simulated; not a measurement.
{"formula": "Na2BeGeAs2", "space_group": "P3m1", "property": "spin–orbit splittings at the band edges", "method": {"name": "r²SCAN with spin–orbit coupling", "program": "dft", "known_error": "In our tests on 11 semiconductors with no atom heavier than tellurium, r²SCAN's split-off energies were typically 5% under the measured ones (in Carrier and Wei, arXiv:cond-mat/0403409), while its gaps are usually too narrow, and its spin splittings have had only one test against measurement (Sakano et al., arXiv:1205.3005)."}, "notes": ["The bands, and so the gap, were made self-consistent with spin–orbit coupling, with no atom moved.", "The remaining notes are on the crystal's structure and ground state.", "The gap in r²SCAN is typically 20 to 30% too narrow, by our tests."], "values": {"r²SCAN_gap_without_the_coupling_eV": 1.36, "r²SCAN_gap_with_the_coupling_eV": 1.31, "valence_top_at": "Γ", "conduction_bottom_at": "L", "valence_spin_splitting_meV": 0, "valence_spin_splitting_coefficient_α_eV_Å": "under 0.05", "conduction_spin_splitting_meV": 0, "conduction_spin_splitting_coefficient_α_eV_Å": 0.06}, "structure": {"cell": {"a": 3.793, "c": 10.25}, "sites": [["Na", "1a", 0, 0, 0], ["Na", "1a", 0, 0, 0.4392], ["Be", "1b", "1/3", "2/3", 0.2179], ["Ge", "1c", "2/3", "1/3", 0.6711], ["As", "1b", "1/3", "2/3", 0.791], ["As", "1c", "2/3", "1/3", 0.2192]], "relaxed_in": "r²SCAN", "starting_structure": "a calculated one from the Open Quantum Materials Database"}, "ground_state": {"method": "r²SCAN", "program": "dft", "energy_above_hull_meV_per_atom": 17, "magnetic_order": "none"}, "notes_on_the_results": {"notes": ["Without the coupling, neither edge is a threefold level that lies clear of the other bands, so no split-off energy is given.", "Spins at the valence edge: the band's two branches lie within 1 meV of each other. Near Γ they have no splitting that is linear in k, or one with a coefficient under 0.05 eV Å.", "Spins at the conduction edge: the band's two branches lie within 1 meV of each other. Near L they part by 2αk, with a linear coefficient α of 0.06 eV Å along [0 1 0] and next to nothing across it. The spins keep mostly to one axis, roughly along [3 1 −1]. Their component along it makes up 94% of their squared length, with each direction of k weighted by its splitting squared. The points that are equivalent to it, or nearly, have other axes, and over them all the share is 40%. Rashba's pattern makes up 69% of the spins' squared length, with the same weights."]}, "run_times": {"this_property": ["r²SCAN+SOC single point with band energies (6 atoms, 72 k-points, with a search for the band edges over many further k-points): 12 s on 16 vCPUs (Intel Xeon)."]}}